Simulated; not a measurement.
{"formula": "RbK3Os2O6", "space_group": "P-3", "property": "effective masses", "method": {"name": "r²SCAN without spin–orbit coupling or phonons, as the bare bands' conductivity masses, averaged over each edge's carriers at 300 K", "program": "The DFT code and BoltzTraP2 26.3.1"}, "notes": ["A carrier's mass is the harmonic mean over directions.", "The distance to the next band is the least at one k-point, among the states within 0.1 eV of the edge.", "Spin–orbit coupling on its heavy atoms can change the masses markedly.", "The moments are held in their order, which a real crystal may have lost at 300 K. Another order, even of nearly the same energy, can halve or double a heavy mass.", "Values are capped at 50 mₑ. A heavier mass is only rough, and the interpolation's noise can make it far too light.", "The remaining notes are on the crystal's structure and ground state.", "With spin–orbit coupling a gap in r²SCAN is usually too narrow, so it needn't be nearer the real one than the gap without.", "The magnetic orders were compared without spin–orbit coupling, which is strong on Os, and can change which is lowest.", "r²SCAN can choose the wrong magnetic order, or give one to a crystal that really has none."], "caution": "Some of these results are doubtful; see the notes after them.", "structure": {"cell": {"a": 6.469, "c": 7.372}, "sites": [["Rb", "1a", 0, 0, 0], ["K", "1b", 0, 0, 0.5], ["K", "2d", "1/3", "2/3", 0.2537], ["Os", "2d", "1/3", "2/3", 0.7405], ["O", "6g", 0.0968, 0.3645, 0.7383]], "relaxed_in": "r²SCAN", "starting_structure": "a calculated one, made by putting other elements into a structure from the Materials Project or the Crystallography Open Database and relaxing it with the learned potential PET-OMat"}, "values": {"electron_mass_mₑ": "over 50", "electron_masses_by_direction_mₑ": {"in the ab plane": "over 50", "along c": "over 50"}, "electron_density_of_states_mass_mₑ": 36, "effective_density_of_conduction_states_at_300_K_per_cm3": 5.4e+21, "conduction_bottom_at": "A", "distance_to_the_next_conduction_band_of_its_spin_eV": 0.0, "hole_mass_mₑ": "over 50", "hole_masses_by_direction_mₑ": {"in the ab plane": "over 50", "along c": "over 50"}, "hole_density_of_states_mass_mₑ": 43, "effective_density_of_valence_states_at_300_K_per_cm3": 7.1e+21, "valence_top_at": "L", "distance_to_the_next_valence_band_of_its_spin_eV": 0.0}, "ground_state": {"method": "r²SCAN", "program": "dft", "energy_above_hull_meV_per_atom": 49, "magnetic_order": "antiferromagnetic"}, "notes_on_the_results": {"notes": ["Electrons, whose edge lies at A: 65 mₑ in the ab plane and 380 along c, with a harmonic mean of 90. Their density-of-states mass, with all bands and valleys, is 35.8 mₑ. Two bands of one spin meet at the edge, to within 5 meV.", "Holes, whose edge lies at L: 270 mₑ in the ab plane and 860 along c, with a harmonic mean of 350. Their density-of-states mass, with all bands and valleys, is 43.2 mₑ. At the edge's own wavevector, the next band of its spin lies 0.03 eV lower. Among the states within 0.1 eV of the edge, that vertical distance falls to zero.", "The gap of these bands, 1.91 eV, is well under HSE06's, 3.22, so their edges may be other states than the real ones, or have other shapes.", "The remaining notes are on the crystal's structure and ground state.", "Without a U, the gap in r²SCAN of a compound with moments on an open d shell can be several times too narrow."], "on_the_method": {"known_error": "We have no test on magnets or on bands as narrow as its electrons' and holes', whose masses depend strongly on the functional, and whose real carriers often hop as small polarons."}}, "run_times": {"this_property": ["r²SCAN single point with band energies, 4 runs (12 atoms, 144 k-points, spin-polarised): from 19 s (bands at 44 k-points) to 58 s (bands at 320 k-points) on 16 vCPUs, summing to 2.0 min.", "BoltzTraP2, band interpolation and Boltzmann transport (12 atoms, 8 bands, 44 irreducible k-points): 6 s on 4 vCPUs (AMD EPYC).", "Together these used 33 vCPU-minutes."]}}